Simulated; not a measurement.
{"formula": "Ca4Ag2N", "space_group": "I4_1/amd", "property": "relaxed structure and formation energy", "method": {"name": "r²SCAN", "program": "dft", "known_error": "On alloys and other crystals with few anions or none in our tests, it missed measured formation enthalpies by 0.05 eV per atom and volumes by 1.5% on average. Its competing phases and elements may have used any of our builds. Put on one zero, their energies agreed within 0.13 meV per atom in nine of ten, but about one magnetic run in fifty ended in another state."}, "notes": ["A learned potential took the relaxation's first steps, and DFT finished it. No distortion of lower symmetry was looked for, except any that an order of spins or orbitals brings, so the crystal may be unstable against one.", "The hull is built from a list of measured and predicted phases of these elements, in the same method. Most of those were relaxed by a learned potential and then loosely by DFT, which in a few left the potential's cell as it was.", "In our tests the cohesive energies of 22 transition metals missed by 0.4 eV per atom on average, and a compound carries its elements' errors in proportion.", "The states at the Fermi level are averaged over about 0.1 eV.", "A label such as Ca1 counts that element's sites, in the structure's order.", "The formation energy is relative to fcc Ca, fcc Ag and N₂ molecules.", "Our list of phases has no other structure of this formula, so none was compared."], "values": {"formation_energy_eV_per_atom": -0.513, "energy_above_hull_meV_per_atom": 47, "cohesive_energy_eV_per_atom": 3.21, "band_gap_eV": 0.0, "states_at_fermi_level_per_eV_per_atom": 0.59, "unenhanced_sommerfeld_coefficient_mJ_per_K2_per_mol_of_atoms": 1.39, "density_g_per_cm3": 3.89, "volume_Å3_per_atom": 23.76, "magnetic_order": "none", "dimensions_of_bonding": 3, "is_polar": false, "nearest_neighbours_Å": {"Ca–N": 2.36, "Ag–Ag": 3.12}, "neighbours": {"Ca1": "2 N at 2.40 Å (180° apart), 8 Ca (4 at 3.36 and 4 at 3.39 Å) and 4 Ag at 3.56 Å", "Ca2": "1 N at 2.36 Å, 6 Ag (2 at 3.29 and 4 at 3.40 Å) and 4 Ca at 3.36 Å", "Ag": "2 Ag at 3.12 Å and 10 Ca (2 at 3.29, 4 at 3.40 and 4 at 3.56 Å) [cuboctahedron]", "N": "6 Ca (2 at 2.36 and 4 at 2.40 Å) [NCa₆ octahedron]"}, "lowest_mixture_of_other_formulas": [{"formula": "CaAg", "space_group": "Pnma", "share_of_atoms": 0.571, "formation_energy_eV_per_atom": -0.308, "structure_is_by_analogy": true}, {"formula": "Ca2N", "space_group": "R-3m", "share_of_atoms": 0.429, "formation_energy_eV_per_atom": -0.897, "structure_is_from": "the Materials Project"}], "energy_above_that_mixture_meV_per_atom": 47}, "structure": {"origin_choice": 2, "cell": {"a": 4.791, "c": 28.995}, "sites": [["Ca", "8e", 0, 0.25, 0.125], ["Ca", "8e", 0, 0.25, 0.7935], ["Ag", "8e", 0, 0.25, 0.2844], ["N", "4a", 0, 0.75, 0.125]], "relaxed_in": "r²SCAN", "before_relaxation": {"source": "a calculated one, made by putting other elements into a structure from the Materials Project or the Crystallography Open Database and relaxing it with the learned potential PET-OMat", "space_group": "I4_1/amd", "origin_choice": 2, "cell": {"a": 4.828, "c": 29.173}, "sites": [["Ca", "8e", 0, 0.25, 0.1247], ["Ca", "8e", 0, 0.25, 0.7934], ["Ag", "8e", 0, 0.25, 0.285], ["N", "4a", 0, 0.75, 0.125]]}}, "notes_on_the_results": {"notes": ["The CaAg in the mixture lies 2 meV per atom below a measured form, which is in space group Cmcm (COD 1509163).", "The relaxation ended with a net 0.26 μB in its cell of 14 atoms, which counts as only a trace, so the final run had no spin."]}, "run_times": {"relaxation_and_ground_state": ["The learned potential PET-MAD, first guess at the structure, which DFT may not use (14 atoms): 10 s on 4 vCPUs (Intel Xeon).", "r²SCAN single point, 4 runs (14 atoms): from 12 s (128 k-points, light settings) to 29 s (128 k-points, spin-polarised, light settings) on 4 vCPUs, summing to 81 s.", "r²SCAN relaxation (14 atoms, 128 k-points, spin-polarised, 5 steps): 35 s on 16 vCPUs (AMD EPYC).", "r²SCAN relaxation, 2 runs (14 atoms, 5 steps): 67 s (128 k-points, spin-polarised) and 92 s (256 k-points) on 4 vCPUs (Intel Xeon).", "r²SCAN single point with band energies (14 atoms, 128 k-points, bands at 91 k-points): 36 s on 4 vCPUs (Intel Xeon 6975P-C).", "Together these used 28 vCPU-minutes."]}}